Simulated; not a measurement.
{"formula": "GdPoI", "space_group": "Pmmn", "property": "refractive index and optical absorption", "method": {"name": "r²SCAN+rVV10 by independent particles, moved to HSE06's gap, without excitons, local fields, phonons or spin–orbit coupling", "program": "dft", "known_error": "We have no test on magnets, and in our tests on 54 other crystals with direct gaps over 1.2 eV, it missed the refractive index measured below the gap by 3% on average."}, "notes": ["In a magnet one shift for all transitions is crude, and those within an ion's own shell, which colour many such crystals, are missing. Local fields would lower the index and the absorption most for light polarised perpendicular to its layers. In our tests on four layered semiconductors, that index less the one within the layers was 0.2 to 0.6 too high, so a large birefringence may be half the real one, and a small one many times too small or of the wrong sign. With Po, spin–orbit coupling could lower the edge by anything from almost nothing to about 1.2 eV, and no value from this spectrum is corrected for that. If p, d or f levels of Po and I form a band edge, spin–orbit coupling mixes them, which can brighten a weak or forbidden transition, though not one that parity forbids, and can shrink the spread between polarisations. r²SCAN+rVV10 misplaces the f levels of Gd, so the transitions from or to them are unreliable.", "Spin–orbit coupling, which is left out, may change the gap and this spectrum.", "The onsets share the error of HSE06's gap. We have no test against measurement on compounds of Po or At, and in our tests on 56 of Tl, Pb or Bi, HSE06 without spin–orbit coupling missed the measured gap by 0.5 eV on average, and was usually too wide.", "The remaining notes are on the crystal's structure and ground state.", "Nearly all the compounds of Po from which the hull is built are copies of like elements' compounds, so a missing competing phase is likelier than usual.", "Without spin–orbit coupling, the gap in r²SCAN+rVV10 of a compound of Pb, Bi or Po can be far wider than the real one, as it is in PbTe and Bi₂Te₃.", "With spin–orbit coupling a gap in r²SCAN+rVV10 is usually too narrow, so it needn't be nearer the real one than the gap without.", "r²SCAN+rVV10 can choose the wrong magnetic order, or give one to a crystal that really has none."], "caution": "Some of these results are doubtful; see the notes after them.", "structure": {"origin_choice": 2, "cell": {"a": 4.4, "b": 6.295, "c": 8.687}, "sites": [["Gd", "2a", 0.25, 0.25, 0.1358], ["Po", "2b", 0.25, 0.75, 0.1296], ["I", "2b", 0.25, 0.75, 0.6187]], "relaxed_in": "r²SCAN+rVV10", "starting_structure": "a guess, made by putting other elements into another crystal's structure, with its cell estimated from like compounds, by learned potentials and a fit to DFT's volumes"}, "values": {"refractive_index_at_long_wavelengths": 2.63, "electronic_permittivity": 6.94, "refractive_index_at_589_nm": 3.19, "refractive_index_at_589_nm_by_polarisation": {"along a": 3.16, "along b": 3.57, "along c": 2.78}, "birefringence_at_long_wavelengths": 0.322, "birefringence_at_589_nm": 0.788, "abbe_number": null, "onset_of_direct_absorption_at_1_per_μm_eV": 2.08, "onset_above_band_gap_eV": 0.44, "onset_of_direct_absorption_at_10_per_μm_eV": 2.46, "direct_absorption_at_589_nm_per_μm": 1.3, "efficiency_of_an_ideal_solar_cell_0.5_μm_thick_by_direct_absorption_percent": 16.7}, "ground_state": {"method": "r²SCAN+rVV10", "program": "dft", "energy_above_hull_meV_per_atom": 9, "magnetic_order": "antiferromagnetic"}, "notes_on_the_results": {"notes": ["Every transition is moved up by 0.27 eV, which makes the least direct gap 1.73 eV, as in HSE06. The band gap in HSE06 is 1.65 eV, and without phonons nothing is absorbed between the two.", "The transition across r²SCAN+rVV10's least direct gap is forbidden or nearly so: its Kane energy 2|p|²/m is under 0.01 eV. The first transition at that point whose mean Kane energy is 1 eV or more lies 0.76 eV higher.", "Direct absorption that is under 1 per μm, but can still matter in a thick piece, begins at the least direct gap of 1.73 eV.", "Some polarisation reaches 1 per μm at 2.00 eV, and at 2.22 eV all of them do, a spread of 0.22 eV. By axis, it is first reached at 2.09 eV along a, 2.00 eV along b and 2.22 eV along c.", "Up to 9 eV, the mean ε₂, smoothed by 0.1 eV, has peaks of 8.8 at 3.0 eV, 7.2 at 4.9 eV and 7.2 at 5.8 eV.", "Light of 589 nm lies above the direct gap, so the index there is the real part of a complex one, which we haven't tested and which can change fast with the wavelength. The mean index rises by 0.6836 from 656 to 486 nm, for an Abbe number of 3.2, which doesn't count, since the crystal absorbs at or near those wavelengths.", "Sunlight (AM1.5G) offers 24.2 mA/cm² above the band gap of 1.65 eV, of which a film 500 nm thick on a mirror, with no reflection at its front, absorbs 13.6 by direct transitions. With only the radiative loss of a perfect absorber with that gap, a film's efficiency would be 16.7%.", "The remaining notes are on the crystal's structure and ground state.", "The crystal's relaxation moved far from the starting structure."]}, "run_times": {"this_property": ["HSE06 single point with band energies (12 atoms, 3×3×3 k-mesh, bands at 7 k-points, spin-polarised): 2.1 min on 16 vCPUs (Intel Xeon).", "PBEsol+U single point (12 atoms, 8 k-points, spin-polarised): 21 s on 4 vCPUs (Intel Xeon).", "HSE06 single point (12 atoms, 3×3×3 k-mesh, spin-polarised): 66 s on 16 vCPUs (Intel Xeon).", "r²SCAN+rVV10 single point with independent-particle optics, 2 runs (12 atoms, 72 k-points, spin-polarised): 81 s (1 k-point for the optics, 70 empty bands) and 47 min (129 empty bands, k·p interpolation between the k-points) on 16 vCPUs (Intel Xeon).", "Together these used 14 vCPU-hours."]}}